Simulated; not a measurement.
{"formula": "ZrNi3Si2", "space_group": "P6/mmm", "property": "electric field gradients and quadrupole couplings", "method": {"name": "r²SCAN", "program": "our DFT code", "known_error": "In our tests on 74 crystals, none a known magnet or with a U, 83 quadrupole couplings lay typically 10% from the measured ones, but small ones can be far off, and in four salts with nearly degenerate d orbitals Fe's Mössbauer splittings were mostly 1.6 to 3 times too large."}, "notes": ["The gradients are for atoms at rest. Vzz is the tensor's principal value of largest size. A coupling is the size of eQVzz/h, for the isotope's tabulated quadrupole moment Q (Stone, IAEA, INDC(NDS)-0833, 2021).", "The gradient at Ni is less sure than the known error says. In our repeats of gradients over 0.3 × 10²¹ V/m² that passed our other checks, our DFT code's and VASP's sizes differed by over a quarter at 17 of 48 sites of Ni and 12 of 44 of Ir, against 4% of all others.", "The gradients are those of the magnetic state, whose order, uneven filling of the orbitals or slight distortion can give a site a gradient or an asymmetry that the structure's symmetry forbids. Where it makes a site's atoms differ, the largest is given. An NQR line leaves out the hyperfine field of that order, which would split it.", "The remaining notes are on the crystal's structure and ground state.", "r²SCAN can give a metal moments that are too large, or that the real one lacks, and can choose the wrong order."], "caution": "Some of these results are doubtful; see the notes after them.", "values": {"sites": {"Zr": {"Vzz_1e21_V_per_m2": 1.79, "asymmetry": 0.0, "isotope": "91Zr", "quadrupole_coupling_size_MHz": 7.6, "highest_NQR_line_MHz": 2.28}, "Ni": {"Vzz_1e21_V_per_m2": -0.71, "asymmetry": 0.8, "Vzz_axis": "at right angles to c", "isotope": "61Ni", "quadrupole_coupling_size_MHz": 2.78, "highest_NQR_line_MHz": 1.53}, "Si": {"Vzz_1e21_V_per_m2": -4.17, "asymmetry": 0.0}}}, "structure": {"cell": {"a": 4.969, "c": 3.617}, "sites": [["Zr", "1a", 0, 0, 0], ["Ni", "3g", 0.5, 0, 0.5], ["Si", "2c", "1/3", "2/3", 0]], "relaxed_in": "r²SCAN", "starting_structure": "a calculated one from the Alexandria database"}, "ground_state": {"method": "r²SCAN", "program": "our DFT code", "energy_above_hull_meV_per_atom": 76, "magnetic_order": "ferromagnetic"}, "notes_on_the_results": {"notes": ["By Löwdin's projections, Ni's d orbitals hold 8.83 electrons, and dxy + dx²−y² − (dxz + dyz)/2 − dz² is −0.04, with z along the axis of Vzz. These counts move charge from anions to cations, so they compare only between sites with like neighbours, and to about 0.03 electron. A positive imbalance makes Vzz more positive, but uneven p orbitals, which aren't counted, often outweigh it.", "At Zr and Si, a coarser mesh of k-points may change the gradient by up to a quarter, or by 0.04 × 10²¹ V/m² where it is small.", "Where the asymmetry is near 1, Vzz's sign and axis say little.", "The remaining notes are on the crystal's structure and ground state.", "The crystal lies 76 meV per atom above another structure of this formula, one from Alexandria in space group C2/m."]}, "run_times": {"this_property": ["Our DFT code, r²SCAN single point with electric field gradients (6 atoms, 6,647 k-points, spin-polarised): 37 s on 16 vCPUs (Intel Xeon).", "Our DFT code, r²SCAN single point with electric field gradients (6 atoms, 3,042 k-points, spin-polarised): 1.9 min on 4 vCPUs (Intel Xeon).", "Our DFT code, r²SCAN single point (6 atoms, 1,400 k-points, spin-polarised): 89 s on 4 vCPUs (Intel Xeon).", "Together these used 24 vCPU-minutes."]}}